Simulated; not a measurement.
{"title": "Infrared bands before and after a step. SiH₃Cl(g) → SiH₃* + Cl*, at the two atoms of one dimer (bare Si and bare Si) on otherwise H-covered Si(001)-2×1", "sort": "dissociative adsorption", "process": "epitaxy on Si from the vapour, or its doping, pretreatment or contamination", "equation": "SiH₃Cl(g) → SiH₃* + Cl*", "surface": "H-covered Si(001)-2×1: rows of dimers, eight to a cell. Each dangling bond bears H, except at the reacting site. The site is the two atoms of one dimer (Si and Si), which are bare. What it costs to uncover a site isn't counted. In the equation, * marks a group on the surface.", "molecules": ["chlorosilane"], "series": [{"series": "dissociative adsorption, as the reaction changes (crystal: Si; face: (001)-2×1; cover of the other sites: H; at the two atoms of one dimer (bare Si and bare Si))", "what_changes": "the reaction", "here": "SiH₃Cl(g) → SiH₃* + Cl*"}, {"series": "dissociative adsorption, as the crystal changes (reaction: SiH₃Cl(g) → SiH₃* + Cl*; face: (001)-2×1; cover of the other sites: H; site: the two atoms of one dimer)", "what_changes": "the crystal", "here": "Si, at the two atoms of one dimer (bare Si and bare Si)"}, {"series": "dissociative adsorption, as the face changes (reaction: SiH₃Cl(g) → SiH₃* + Cl*; crystal: Si; cover of the other sites: H)", "what_changes": "the face", "here": "(001)-2×1, at the two atoms of one dimer (bare Si and bare Si)"}, {"series": "dissociative adsorption, as the cover of the other sites changes (reaction: SiH₃Cl(g) → SiH₃* + Cl*; crystal: Si; face: (001)-2×1; at the two atoms of one dimer (bare Si and bare Si))", "what_changes": "the cover of the other sites", "here": "H"}, {"series": "dissociative adsorption, as the site changes (reaction: SiH₃Cl(g) → SiH₃* + Cl*; crystal: Si; face: (001)-2×1; cover of the other sites: H)", "what_changes": "the site", "here": "at the two atoms of one dimer (bare Si and bare Si)"}, {"series": "dissociative adsorption, as the site's atoms change (reaction: SiH₃Cl(g) → SiH₃* + Cl*; crystal: Si; face: (001)-2×1; cover of the other sites: H; site: the two atoms of one dimer)", "what_changes": "the site's atoms", "here": "at the two atoms of one dimer (bare Si and bare Si)"}], "method": {"structures": "The slab has 7 atomic layers, and was built at the bulk's r²SCAN+rVV10 lattice constants. Its lowest two layers are held, as is the underside's ending of H. The top's reconstruction and cover were chosen, and weren't tested against others. A learned potential (or in a few steps a rule) proposed the step's product, and r²SCAN+rVV10 in our DFT code relaxed it and the surface before the step. Lower forms may exist. The periodic cell is 15.37 by 15.37 Å at 90°, with about 10 Å of vacuum along z. For this record each method relaxed all but the 64 held atoms again, in that same cell, by our quasi-Newton optimiser on VASP's forces, to 0.015 eV/Å unless a doubt says otherwise.", "dft": "Plane-wave PAW DFT in VASP 6.6.1, with a cutoff of 520 eV, the single k-point (0.25, 0.25), Gaussian smearing of 0.02 eV, a dipole correction, and no spin unless a note says so. A value is r²SCAN+rVV10's unless it names another method.", "vibrations": "Each method's force constants are from central differences of its forces, at ±0.03 Å, or ±0.015 Å for an H on C, N, O, F or another H. Only the atoms whose positions are listed move: the added and the reacting groups, some other groups whose bond to H the step stretches, shortens or turns, and some of the atoms that hold them. The others are held in place, and atoms that a translation of the slab relates share their constants.", "bands": "A band gathers nearby modes with one assignment, and gives their summed intensity and their mean wavenumber, weighted by the intensities of r²SCAN+rVV10's modes. Another method's modes, and those with every moving H replaced by D, are matched by overlap, and left out where that is poor. Modes under 300 cm⁻¹ aren't given, nor the slab's own, nor most that are dark because like groups move out of phase. A band's coupling is the kinetic energy that the held neighbours would have as free masses, as a share of its own. It's stated from 4%, where the band is less sure, and the band is left out from 8%, or from 30% for a ligand's own motion. Some that are given still lie among the slab's own phonons, and would mix with them.", "assignments": "Our code makes the assignments, by each bond's share of the potential energy and the bends' kinetic energies. Shares are rough for bends, and for bonds in a ring or a bridge, so a name with a share under half is unsure too. “On” lists a group's bonded neighbours, and a dash says nothing of a bond's order. Symmetric and antisymmetric compare a bridge's bonds to like atoms, and otherwise the like bonds of the atom that is named first. A force constant is the Cartesian one between the bond's two atoms, along the bond, and not a valence one.", "intensities": "An intensity is the usual double-harmonic one, per mole of cells, for only the named directions of the field. The normal one is from the slope of the whole cell's dipole, so it includes the slab's screening, and is that for a field in the vacuum. That slope is found from the forces in fields of ±0.1 V/Å. The in-plane one sums both directions, from PBEsol's Born charges by perturbation theory, with no dipole correction. These are rough on so few k-points, and what their sum misses zero by is taken off the slab's own heavy atoms. ", "anharmonicity": "“With anharmonicity” is an estimate for stretches of H, which takes each bond as a Morse oscillator whose exponent is from DFT's forces at ±0.06 Å, with one exponent for all of a carbon's H. It's rough for hydrogen-bonded groups."}, "known_errors": ["Against 31 measured bands of groups on semiconductors, r²SCAN+rVV10's wavenumbers (with anharmonicity for stretches of H, and otherwise harmonic) are a median 0.6% off, or 12 cm⁻¹, with 12 too high. 30 are within 6%, and the worst is 7% off. Of 23 differences of 20 cm⁻¹ or more between like bands, 23 have the right sign, and their median error is 30%. That passed our marks, which were a median of 2.5%, nine in ten within 6%, four signs in five, and differences to 50%.", "Intensities weren't checked on surfaces. In 21 measured bands of 8 small gases, r²SCAN+rVV10's are a median 18% off, and lie between 0.7 and 1.6 times the measured ones, which are themselves unsure by 10 to 20%.", "The former's intensities of over 10 km/mol changed by a median of under 1% (at most 87%).", "The former's intensities of over 10 km/mol changed by a median 3% (at most 25%).", "Wavenumbers are unscaled, and are for this one structure at rest, with its periodic images moving in phase. Overtones, Fermi resonances, line widths, temperature, other conformers and sites, and coupling to groups that are held are all left out."], "after_the_step": {"moving_atoms": "Si₃H₃Cl", "modes_given": "10 of 21", "bands": [{"assignment": "antisymmetric Si–H stretch of SiH₃ on Si", "at": "Si159", "modes": 2, "harmonic_per_cm": {"r²SCAN+rVV10": 2216, "rev-vdW-DF2": 2149, "PBEsol": 2153}, "range_per_cm": [2212, 2218], "with_anharmonicity_per_cm": 2139, "harmonic_with_D_per_cm": 1601, "bond_Å": {"r²SCAN+rVV10": 1.485, "rev-vdW-DF2": 1.496, "PBEsol": 1.499}, "force_constant_eV_per_Å2": 16.7}, {"assignment": "symmetric Si–H stretch of SiH₃ on Si", "at": "Si159", "modes": 1, "harmonic_per_cm": {"r²SCAN+rVV10": 2199, "rev-vdW-DF2": 2129, "PBEsol": 2131}, "with_anharmonicity_per_cm": 2122, "harmonic_with_D_per_cm": 1564, "bond_Å": {"r²SCAN+rVV10": 1.486, "rev-vdW-DF2": 1.497, "PBEsol": 1.5}, "force_constant_eV_per_Å2": 16.6}, {"assignment": "antisymmetric deformation of SiH₃ on Si", "at": "Si159", "modes": 2, "harmonic_per_cm": {"r²SCAN+rVV10": 936, "rev-vdW-DF2": 904, "PBEsol": 885}, "harmonic_with_D_per_cm": 670, "normal_intensity_km_per_mol": {"r²SCAN+rVV10": 1.1, "rev-vdW-DF2": 1.4, "PBEsol": 0.9}}, {"assignment": "umbrella of SiH₃ on Si", "at": "Si159", "modes": 1, "harmonic_per_cm": {"r²SCAN+rVV10": 856, "rev-vdW-DF2": 828, "PBEsol": 801}, "harmonic_with_D_per_cm": 638}, {"assignment": "rock of SiH₃ on Si", "at": "Si159", "share_percent": 59, "mixed_with": "motion of the slab's own bonds (24%); Si–Cl stretch of Cl on Si (17%)", "modes": 2, "harmonic_per_cm": {"r²SCAN+rVV10": 529, "rev-vdW-DF2": 508, "PBEsol": 504}, "range_per_cm": [520, 536], "by_field_per_cm": {"normal": 536, "in_plane": 526}}, {"assignment": "Si–Cl stretch of Cl on Si", "at": "Cl160", "share_percent": 56, "mixed_with": "motion of the slab's own bonds (25%); rock of SiH₃ on Si (19%)", "modes": 1, "harmonic_per_cm": {"r²SCAN+rVV10": 502, "rev-vdW-DF2": 480, "PBEsol": 481}, "bond_Å": {"r²SCAN+rVV10": 2.087, "rev-vdW-DF2": 2.107, "PBEsol": 2.092}, "force_constant_eV_per_Å2": 12.9}, {"assignment": "Si–Si stretch of SiH₃ on Si", "at": "Si159", "share_percent": 72, "mixed_with": "motion of the slab's own bonds (27%)", "modes": 1, "harmonic_per_cm": {"r²SCAN+rVV10": 474, "rev-vdW-DF2": 460, "PBEsol": 462}, "harmonic_with_D_per_cm": 464, "normal_intensity_km_per_mol": {"r²SCAN+rVV10": 0.0, "rev-vdW-DF2": 0.0, "PBEsol": 0.1}, "bond_Å": {"r²SCAN+rVV10": 2.335, "rev-vdW-DF2": 2.346, "PBEsol": 2.338}, "force_constant_eV_per_Å2": 9.0}], "agreement": "rev-vdW-DF2's wavenumbers lie a mean 3.5% below r²SCAN+rVV10's, and it agrees on the order of 4 of 4 pairs of bands 20 to 200 cm⁻¹ apart. PBEsol's wavenumbers lie a mean 4.2% below r²SCAN+rVV10's, and it agrees on the order of 4 of 4 pairs of bands 20 to 200 cm⁻¹ apart.", "positions_Å": "Si11 8.42 7.69 13.68; Si12 10.82 7.69 13.74; Si159 11.53 7.68 15.96; Cl160 7.67 7.69 15.63; H161 13.02 7.65 16.01; H162 11.05 8.89 16.66; H163 11.01 6.47 16.65"}, "difference_spectrum": {"about": "r²SCAN+rVV10's harmonic spectrum of the moving groups alone, after the step less before, for a field along the normal, with Gaussian lines 20 cm⁻¹ wide at half height. These are its largest peaks above 1000 cm⁻¹ that come from the bands given, each as the km/mol of one line of the same height. A band that only shifts makes a loss beside a gain, though one of the two can be too low or too weak to be listed. Gases aren't included. Nor are any groups that were held, whose intensities can change by as much or more, as an adsorbate screens or turns them.", "peaks": [{"per_cm": 2202, "mostly": "symmetric Si–H stretch of SiH₃ on Si"}]}, "notes": ["No bands were calculated before the step, where the reacting site has only bare atoms."], "run_times": ["r²SCAN+rVV10 relaxation in VASP, after a rough warm-up in PBEsol (163 atoms): 803 s on 32 vCPUs (AMD EPYC).", "r²SCAN+rVV10 force constants and dipole derivatives by finite differences in VASP, after a rough warm-up in PBEsol, 2 runs (163 atoms): 6,860 to 10,979 s each on 32 vCPUs (AMD EPYC, Intel Xeon).", "r²SCAN+rVV10 forces in two fields along the normal in VASP, after a rough warm-up in PBEsol (163 atoms): 1,179 s on 32 vCPUs (AMD EPYC).", "rev-vdW-DF2 relaxation in VASP, after a rough warm-up in PBEsol (163 atoms): 1,347 s on 16 vCPUs (AMD EPYC).", "rev-vdW-DF2 force constants and dipole derivatives by finite differences in VASP, after a rough warm-up in PBEsol (163 atoms): 12,651 s on 16 vCPUs (AMD EPYC).", "rev-vdW-DF2 forces in two fields along the normal in VASP, after a rough warm-up in PBEsol (163 atoms): 1,424 s on 16 vCPUs (AMD EPYC).", "PBEsol relaxation in VASP, after a rough warm-up in PBEsol (163 atoms): 675 s on 16 vCPUs (AMD EPYC).", "PBEsol force constants and dipole derivatives by finite differences in VASP, after a rough warm-up in PBEsol (163 atoms): 6,926 s on 16 vCPUs (AMD EPYC).", "PBEsol Born charges by perturbation theory in VASP, after a rough warm-up in PBEsol (163 atoms): 3,012 s on 16 vCPUs (AMD EPYC).", "PBEsol forces in two fields along the normal in VASP, after a rough warm-up in PBEsol (163 atoms): 973 s on 16 vCPUs (AMD EPYC)."]}